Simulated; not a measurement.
{"material": "amorphous Nb₀.₇Hf₀.₃O₂.₃₅ on GaN", "family": "amorphous insulators on GaN and silicon carbide", "design": {"channel": "GaN", "host": "Nb", "guest": "Hf", "share": 0.3, "nitrogen": 0}, "what": "one periodic stack of amorphous Nb₀.₇Hf₀.₃O₂.₃₅ and GaN(0001), with two interfaces", "formula": "Ga120Hf9Nb22H18N120O82", "method": "Quenched from the melt with the learned potential PET-MAD, and partly relaxed in r²SCAN with the channel's inner planes held. The barriers use this stack's line-up, HSE06 edges for the channel, and dielectric-dependent PBE0 edges for the vibrating glass. The channel is two mirrored halves, whose backs are capped with hydrogen and face each other across a gap.", "check_against_measurements": {"summary": "Barriers for holes were compared with 18 photoemission values from three groups, mostly of simple oxides on GaN. A change of insulator within one group's values was 0.63 eV off, against 1.03 eV for predicting no change, but among the metal oxides alone it was hardly better than predicting no change. Barriers for electrons failed the same check (1.6 eV off, no better than no change), and oxynitrides, the interface's own dipole and the other properties are unchecked.", "properties": {"barrier for holes": {"bar": "missed, with an error in a change of 0.63 eV, where 0.5 was allowed and predicting no change gives 1.03", "least_change_taken_as_resolved": "0.65 eV"}}, "failed": {"barrier for electrons": "an error in a change of 1.63 eV, against a bar of 0.50 and 1.60 for predicting no change"}}, "known_limit": "Against 12 measured cases on GaN and SiC, ten of this method's conduction edges were within about 0.8 eV, as often high as low. MgO's was about 3 eV too low, and that of an oxide of Al and Ti 1.5 eV too high. So a change in the barrier for electrons between insulators was no better than predicting none.", "caveats": ["By our own rule, a cell is partly crystallised if its cations' strongest Bragg peak is over half a perfect crystal's. Glassy ones have 0.15 to 0.4 of it, and some lie between.", "The hybrid's gaps of these glasses can miss those of real films by about 2 eV either way. Silica's is 9.9 eV against a measured 8.9 (Afanas'ev and Stesmans, 2000), and MgO's barriers on GaN are 2.3 eV for holes and 0.1 for electrons, against a measured 1.2 and 2.8 (Supardan and colleagues, 2019)."], "quench_ps": 13.8, "partly_crystallised": false, "strongest_bragg_peak_of_the_cations": 0.331, "barriers_ev": {"electrons": 0.717, "holes": 1.671}, "r2scan_gap_at_one_k_point_ev": 2.345, "largest_force_left_ev_angstrom": 0.116, "structure_from_learned_potential": {"lattice_angstrom": [[9.567, 5.524, 0.0], [-9.567, 5.524, 0.0], [0.0, 0.0, 49.417]], "sites_fractional": [["Ga", 0.9956, 0.497, 0.5684], ["Ga", 0.1674, 0.8381, 0.5656], ["Ga", 0.9984, 0.9992, 0.5661], ["Ga", 0.1604, 0.3313, 0.5659], ["Ga", 0.3288, 0.6667, 0.569], ["Ga", 0.3328, 0.1715, 0.5684], ["Ga", 0.5016, 0.5062, 0.5692], ["Ga", 0.6678, 0.8336, 0.5664], ["Ga", 0.4986, 0.9993, 0.567], ["Ga", 0.6643, 0.3341, 0.5682], ["Ga", 0.832, 0.6689, 0.5692], ["Ga", 0.8296, 0.1641, 0.5684], ["N", 0.1632, 0.6664, 0.5552], ["N", 0.3354, 0.0062, 0.5547], ["N", 0.1658, 0.1655, 0.5538], ["N", 0.331, 0.5012, 0.5562], ["N", 0.4969, 0.83, 0.5548], ["N", 0.4986, 0.3377, 0.5559], ["N", 0.6678, 0.6677, 0.5543], ["N", 0.834, 0.0019, 0.5543], ["N", 0.664, 0.1662, 0.5547], ["N", 0.831, 0.503, 0.5554], ["N", 0.9979, 0.8324, 0.5545], ["N", 0.994, 0.3307, 0.5541], ["Ga", 0.166, 0.6657, 0.5155], ["Ga", 0.3342, 0.0017, 0.5151], ["Ga", 0.167, 0.1663, 0.5148], ["Ga", 0.3338, 0.5007, 0.5158], ["Ga", 0.4993, 0.8325, 0.5153], ["Ga", 0.5, 0.3342, 0.5159], ["Ga", 0.6672, 0.6664, 0.5153], ["Ga", 0.8336, 0.0009, 0.515], ["Ga", 0.6667, 0.1669, 0.5154], ["Ga", 0.8331, 0.5008, 0.5158], ["Ga", 0.9988, 0.8325, 0.515], ["Ga", 0.9985, 0.3327, 0.5151], ["N", 0.0, 0.5, 0.5023], ["N", 0.1667, 0.8333, 0.5023], ["N", 0.0, 0.0, 0.5023], ["N", 0.1667, 0.3333, 0.5023], ["N", 0.3333, 0.6667, 0.5023], ["N", 0.3333, 0.1667, 0.5023], ["N", 0.5, 0.5, 0.5023], ["N", 0.6667, 0.8333, 0.5023], ["N", 0.5, 0.0, 0.5023], ["N", 0.6667, 0.3333, 0.5023], ["N", 0.8333, 0.6667, 0.5023], ["N", 0.8333, 0.1667, 0.5023], ["Ga", 0.0, 0.5, 0.4627], ["Ga", 0.1667, 0.8333, 0.4627], ["Ga", 0.0, 0.0, 0.4627], ["Ga", 0.1667, 0.3333, 0.4627], ["Ga", 0.3333, 0.6667, 0.4627], ["Ga", 0.3333, 0.1667, 0.4627], ["Ga", 0.5, 0.5, 0.4627], ["Ga", 0.6667, 0.8333, 0.4627], ["Ga", 0.5, 0.0, 0.4627], ["Ga", 0.6667, 0.3333, 0.4627], ["Ga", 0.8333, 0.6667, 0.4627], ["Ga", 0.8333, 0.1667, 0.4627], ["N", 0.1667, 0.6667, 0.4497], ["N", 0.3333, 1.0, 0.4497], ["N", 0.1667, 0.1667, 0.4497], ["N", 0.3333, 0.5, 0.4497], ["N", 0.5, 0.8333, 0.4497], ["N", 0.5, 0.3333, 0.4497], ["N", 0.6667, 0.6667, 0.4497], ["N", 0.8333, 1.0, 0.4497], ["N", 0.6667, 0.1667, 0.4497], ["N", 0.8333, 0.5, 0.4497], ["N", 0.0, 0.8333, 0.4497], ["N", 1.0, 0.3333, 0.4497], ["Ga", 0.1667, 0.6667, 0.4101], ["Ga", 0.3333, 1.0, 0.4101], ["Ga", 0.1667, 0.1667, 0.4101], ["Ga", 0.3333, 0.5, 0.4101], ["Ga", 0.5, 0.8333, 0.4101], ["Ga", 0.5, 0.3333, 0.4101], ["Ga", 0.6667, 0.6667, 0.4101], ["Ga", 0.8333, 1.0, 0.4101], ["Ga", 0.6667, 0.1667, 0.4101], ["Ga", 0.8333, 0.5, 0.4101], ["Ga", 0.0, 0.8333, 0.4101], ["Ga", 1.0, 0.3333, 0.4101], ["N", 0.0, 0.5, 0.3972], ["N", 0.1667, 0.8333, 0.3972], ["N", 0.0, 0.0, 0.3972], ["N", 0.1667, 0.3333, 0.3972], ["N", 0.3333, 0.6667, 0.3972], ["N", 0.3333, 0.1667, 0.3972], ["N", 0.5, 0.5, 0.3972], ["N", 0.6667, 0.8333, 0.3972], ["N", 0.5, 0.0, 0.3972], ["N", 0.6667, 0.3333, 0.3972], ["N", 0.8333, 0.6667, 0.3972], ["N", 0.8333, 0.1667, 0.3972], ["Ga", 0.0, 0.5, 0.3575], ["Ga", 0.1667, 0.8333, 0.3575], ["Ga", 0.0, 0.0, 0.3575], ["Ga", 0.1667, 0.3333, 0.3575], ["Ga", 0.3333, 0.6667, 0.3575], ["Ga", 0.3333, 0.1667, 0.3575], ["Ga", 0.5, 0.5, 0.3575], ["Ga", 0.6667, 0.8333, 0.3575], ["Ga", 0.5, 0.0, 0.3575], ["Ga", 0.6667, 0.3333, 0.3575], ["Ga", 0.8333, 0.6667, 0.3575], ["Ga", 0.8333, 0.1667, 0.3575], ["N", 0.1667, 0.6667, 0.3446], ["N", 0.3333, 1.0, 0.3446], ["N", 0.1667, 0.1667, 0.3446], ["N", 0.3333, 0.5, 0.3446], ["N", 0.5, 0.8333, 0.3446], ["N", 0.5, 0.3333, 0.3446], ["N", 0.6667, 0.6667, 0.3446], ["N", 0.8333, 1.0, 0.3446], ["N", 0.6667, 0.1667, 0.3446], ["N", 0.8333, 0.5, 0.3446], ["N", 0.0, 0.8333, 0.3446], ["N", 1.0, 0.3333, 0.3446], ["H", 0.3333, 1.0, 0.324], ["H", 0.1667, 0.1667, 0.324], ["H", 0.3333, 0.5, 0.324], ["H", 0.5, 0.8333, 0.324], ["H", 0.6667, 0.6667, 0.324], ["H", 0.6667, 0.1667, 0.324], ["H", 0.8333, 0.5, 0.324], ["H", 0.0, 0.8333, 0.324], ["H", 1.0, 0.3333, 0.324], ["Ga", 0.0037, 0.5076, 0.0031], ["Ga", 0.1718, 0.8442, 0.0], ["Ga", 0.9976, 0.0055, 0.9995], ["Ga", 0.1679, 0.3427, 0.9983], ["Ga", 0.3372, 0.6732, 0.9998], ["Ga", 0.3346, 0.1721, 0.0007], ["Ga", 0.4992, 0.5039, 0.9997], ["Ga", 0.6682, 0.8431, 0.9994], ["Ga", 0.4991, 0.0046, 0.9995], ["Ga", 0.6657, 0.3409, 0.9999], ["Ga", 0.8343, 0.6729, 0.0004], ["Ga", 0.837, 0.1751, 0.9993], ["N", 0.1722, 0.6767, 0.0133], ["N", 0.3354, 0.0066, 0.0138], ["N", 0.166, 0.1736, 0.0115], ["N", 0.3338, 0.5048, 0.0131], ["N", 0.5019, 0.8401, 0.0133], ["N", 0.4995, 0.3386, 0.0137], ["N", 0.6664, 0.6734, 0.0119], ["N", 0.8332, 0.0076, 0.0134], ["N", 0.668, 0.173, 0.0115], ["N", 0.8333, 0.5048, 0.0136], ["N", 0.0026, 0.8414, 0.0129], ["N", 0.0015, 0.3384, 0.0134], ["Ga", 0.1686, 0.6688, 0.0527], ["Ga", 0.3338, 0.0006, 0.0527], ["Ga", 0.1664, 0.1678, 0.0517], ["Ga", 0.3332, 0.5003, 0.0522], ["Ga", 0.5004, 0.8342, 0.0523], ["Ga", 0.4999, 0.334, 0.0526], ["Ga", 0.6663, 0.6676, 0.0519], ["Ga", 0.8332, 0.0008, 0.0524], ["Ga", 0.6669, 0.1673, 0.0517], ["Ga", 0.8327, 0.5003, 0.0528], ["Ga", 0.0008, 0.8348, 0.0523], ["Ga", 0.0004, 0.3331, 0.0526], ["N", 0.0, 0.5, 0.0655], ["N", 0.1667, 0.8333, 0.0655], ["N", 0.0, 0.0, 0.0655], ["N", 0.1667, 0.3333, 0.0655], ["N", 0.3333, 0.6667, 0.0655], ["N", 0.3333, 0.1667, 0.0655], ["N", 0.5, 0.5, 0.0655], ["N", 0.6667, 0.8333, 0.0655], ["N", 0.5, 0.0, 0.0655], ["N", 0.6667, 0.3333, 0.0655], ["N", 0.8333, 0.6667, 0.0655], ["N", 0.8333, 0.1667, 0.0655], ["Ga", 0.0, 0.5, 0.1051], ["Ga", 0.1667, 0.8333, 0.1051], ["Ga", 0.0, 0.0, 0.1051], ["Ga", 0.1667, 0.3333, 0.1051], ["Ga", 0.3333, 0.6667, 0.1051], ["Ga", 0.3333, 0.1667, 0.1051], ["Ga", 0.5, 0.5, 0.1051], ["Ga", 0.6667, 0.8333, 0.1051], ["Ga", 0.5, 0.0, 0.1051], ["Ga", 0.6667, 0.3333, 0.1051], ["Ga", 0.8333, 0.6667, 0.1051], ["Ga", 0.8333, 0.1667, 0.1051], ["N", 0.1667, 0.6667, 0.1181], ["N", 0.3333, 1.0, 0.1181], ["N", 0.1667, 0.1667, 0.1181], ["N", 0.3333, 0.5, 0.1181], ["N", 0.5, 0.8333, 0.1181], ["N", 0.5, 0.3333, 0.1181], ["N", 0.6667, 0.6667, 0.1181], ["N", 0.8333, 1.0, 0.1181], ["N", 0.6667, 0.1667, 0.1181], ["N", 0.8333, 0.5, 0.1181], ["N", 0.0, 0.8333, 0.1181], ["N", 1.0, 0.3333, 0.1181], ["Ga", 0.1667, 0.6667, 0.1577], ["Ga", 0.3333, 1.0, 0.1577], ["Ga", 0.1667, 0.1667, 0.1577], ["Ga", 0.3333, 0.5, 0.1577], ["Ga", 0.5, 0.8333, 0.1577], ["Ga", 0.5, 0.3333, 0.1577], ["Ga", 0.6667, 0.6667, 0.1577], ["Ga", 0.8333, 1.0, 0.1577], ["Ga", 0.6667, 0.1667, 0.1577], ["Ga", 0.8333, 0.5, 0.1577], ["Ga", 0.0, 0.8333, 0.1577], ["Ga", 1.0, 0.3333, 0.1577], ["N", 0.0, 0.5, 0.1706], ["N", 0.1667, 0.8333, 0.1706], ["N", 0.0, 0.0, 0.1706], ["N", 0.1667, 0.3333, 0.1706], ["N", 0.3333, 0.6667, 0.1706], ["N", 0.3333, 0.1667, 0.1706], ["N", 0.5, 0.5, 0.1706], ["N", 0.6667, 0.8333, 0.1706], ["N", 0.5, 0.0, 0.1706], ["N", 0.6667, 0.3333, 0.1706], ["N", 0.8333, 0.6667, 0.1706], ["N", 0.8333, 0.1667, 0.1706], ["Ga", 0.0, 0.5, 0.2102], ["Ga", 0.1667, 0.8333, 0.2102], ["Ga", 0.0, 0.0, 0.2102], ["Ga", 0.1667, 0.3333, 0.2102], ["Ga", 0.3333, 0.6667, 0.2102], ["Ga", 0.3333, 0.1667, 0.2102], ["Ga", 0.5, 0.5, 0.2102], ["Ga", 0.6667, 0.8333, 0.2102], ["Ga", 0.5, 0.0, 0.2102], ["Ga", 0.6667, 0.3333, 0.2102], ["Ga", 0.8333, 0.6667, 0.2102], ["Ga", 0.8333, 0.1667, 0.2102], ["N", 0.1667, 0.6667, 0.2232], ["N", 0.3333, 1.0, 0.2232], ["N", 0.1667, 0.1667, 0.2232], ["N", 0.3333, 0.5, 0.2232], ["N", 0.5, 0.8333, 0.2232], ["N", 0.5, 0.3333, 0.2232], ["N", 0.6667, 0.6667, 0.2232], ["N", 0.8333, 1.0, 0.2232], ["N", 0.6667, 0.1667, 0.2232], ["N", 0.8333, 0.5, 0.2232], ["N", 0.0, 0.8333, 0.2232], ["N", 1.0, 0.3333, 0.2232], ["H", 0.3333, 1.0, 0.2438], ["H", 0.1667, 0.1667, 0.2438], ["H", 0.3333, 0.5, 0.2438], ["H", 0.5, 0.8333, 0.2438], ["H", 0.6667, 0.6667, 0.2438], ["H", 0.6667, 0.1667, 0.2438], ["H", 0.8333, 0.5, 0.2438], ["H", 0.0, 0.8333, 0.2438], ["H", 1.0, 0.3333, 0.2438], ["O", 0.9168, 0.5018, 0.9195], ["Nb", 0.5388, 0.3795, 0.9359], ["O", 0.3276, 0.0075, 0.6842], ["O", 0.5824, 0.0329, 0.7077], ["Nb", 0.835, 0.0287, 0.9394], ["O", 0.7656, 0.1194, 0.8004], ["O", 0.4607, 0.6837, 0.9179], ["Nb", 0.7439, 0.9635, 0.8167], ["O", 0.5345, 0.5609, 0.6052], ["O", 0.8871, 0.0313, 0.6923], ["O", 0.1959, 0.1991, 0.7014], ["O", 0.6866, 0.8473, 0.6034], ["Hf", 0.1415, 0.1351, 0.8354], ["O", 0.2671, 0.0468, 0.7384], ["O", 0.0205, 0.527, 0.9661], ["O", 0.869, 0.496, 0.8121], ["O", 0.8941, 0.2598, 0.7515], ["Nb", 0.1992, 0.0284, 0.7037], ["O", 0.7384, 0.4675, 0.8616], ["O", 0.5655, 0.2698, 0.6839], ["O", 0.364, 0.8887, 0.9184], ["O", 0.6731, 0.8884, 0.9626], ["Nb", 0.2772, 0.4483, 0.7988], ["Nb", 0.4935, 0.8513, 0.936], ["O", 0.8175, 0.4028, 0.7096], ["O", 0.7895, 0.9242, 0.7779], ["O", 0.9711, 0.4584, 0.6041], ["Nb", 0.04, 0.2053, 0.6874], ["O", 0.6659, 0.3228, 0.6049], ["O", 0.4804, 0.962, 0.6041], ["O", 0.6958, 0.7793, 0.7298], ["Nb", 0.8402, 0.5907, 0.8893], ["O", 0.6162, 0.7928, 0.6505], ["O", 0.4769, 0.4824, 0.9626], ["O", 0.1349, 0.7587, 0.6484], ["Nb", 0.6679, 0.6806, 0.6302], ["O", 0.8662, 0.7579, 0.8735], ["O", 0.6795, 0.5167, 0.9139], ["O", 0.9687, 0.0716, 0.8141], ["O", 0.1252, 0.024, 0.6522], ["Hf", 0.9387, 0.1347, 0.7746], ["O", 0.6287, 0.5263, 0.6539], ["O", 0.3399, 0.1573, 0.9637], ["O", 0.0353, 0.3549, 0.7031], ["O", 0.2295, 0.0851, 0.8012], ["O", 0.4541, 0.772, 0.7565], ["Nb", 0.9538, 0.4203, 0.7314], ["Hf", 0.0049, 0.6812, 0.9455], ["O", 0.0451, 0.0494, 0.7574], ["Nb", 0.8691, 0.6169, 0.7847], ["O", 0.7689, 0.2544, 0.8686], ["Nb", 0.0303, 0.9317, 0.8893], ["Nb", 0.2706, 0.7029, 0.7646], ["O", 0.1275, 0.2888, 0.6018], ["O", 0.0128, 0.7642, 0.9091], ["O", 0.4812, 0.1982, 0.9201], ["O", 0.1749, 0.4848, 0.9162], ["Nb", 0.3329, 0.5117, 0.9356], ["O", 0.2761, 0.343, 0.8289], ["Nb", 0.1517, 0.1631, 0.6226], ["Hf", 0.016, 0.8375, 0.6326], ["O", 0.9158, 0.5486, 0.7555], ["Nb", 0.293, 0.8154, 0.6265], ["O", 0.5854, 0.8001, 0.8088], ["Hf", 0.8131, 0.3214, 0.6245], ["Hf", 0.8194, 0.8138, 0.6985], ["O", 0.3718, 0.6802, 0.9631], ["Nb", 0.3355, 0.033, 0.9364], ["O", 0.8552, 0.6813, 0.964], ["O", 0.2322, 0.5973, 0.7976], ["O", 0.915, 0.2081, 0.9112], ["O", 0.9935, 0.5696, 0.8683], ["O", 0.4449, 0.9044, 0.6525], ["O", 0.8403, 0.7025, 0.6073], ["O", 0.2329, 0.8447, 0.7695], ["O", 0.1342, 0.9759, 0.8567], ["O", 0.0163, 0.9953, 0.6047], ["O", 0.8509, 0.7897, 0.6564], ["Nb", 0.7135, 0.4572, 0.6791], ["O", 0.9938, 0.3268, 0.8468], ["O", 0.47, 0.9854, 0.9626], ["O", 0.6904, 0.1355, 0.6528], ["O", 0.6578, 0.9781, 0.9187], ["O", 0.8403, 0.4527, 0.6559], ["O", 0.1317, 0.3115, 0.7797], ["O", 0.8626, 0.1999, 0.961], ["O", 0.7675, 0.6122, 0.7012], ["Nb", 0.5322, 0.0803, 0.6789], ["O", 0.1736, 0.8521, 0.9619], ["O", 0.3137, 0.1903, 0.6062], ["O", 0.3796, 0.3907, 0.9184], ["O", 0.1822, 0.8668, 0.6031], ["O", 0.708, 0.6193, 0.7793], ["O", 0.6445, 0.3629, 0.9636], ["O", 0.1901, 0.0193, 0.9135], ["O", 0.7652, 0.0053, 0.8553], ["O", 0.153, 0.5766, 0.7386], ["O", 0.8997, 0.9609, 0.9107], ["Hf", 0.6331, 0.9632, 0.6278], ["O", 0.4351, 0.5323, 0.7789], ["Nb", 0.8899, 0.177, 0.8724], ["Nb", 0.1516, 0.9762, 0.7721], ["Nb", 0.8807, 0.4229, 0.8474], ["O", 0.0899, 0.2505, 0.6521], ["O", 0.2997, 0.6778, 0.6071], ["O", 0.9572, 0.0134, 0.9634], ["O", 0.1669, 0.3823, 0.9616], ["Hf", 0.998, 0.3847, 0.937], ["O", 0.0448, 0.132, 0.8706], ["Hf", 0.6178, 0.739, 0.7671], ["O", 0.0208, 0.8763, 0.7071], ["O", 0.9975, 0.8074, 0.7883], ["O", 0.7919, 0.1383, 0.6058]]}, "structure_after_r2scan": {"lattice_angstrom": [[9.567, 5.524, 0.0], [-9.567, 5.524, 0.0], [0.0, 0.0, 49.417]], "sites_fractional": [["Ga", 0.9962, 0.4933, 0.5683], ["Ga", 0.1687, 0.8354, 0.5656], ["Ga", 0.0007, 0.9971, 0.5668], ["Ga", 0.1601, 0.327, 0.5662], ["Ga", 0.3299, 0.6637, 0.5687], ["Ga", 0.3353, 0.169, 0.5677], ["Ga", 0.5032, 0.5027, 0.5692], ["Ga", 0.6694, 0.8304, 0.5663], ["Ga", 0.4997, 0.9961, 0.5672], ["Ga", 0.6658, 0.3309, 0.5683], ["Ga", 0.8333, 0.6666, 0.5691], ["Ga", 0.8308, 0.1601, 0.5679], ["N", 0.1642, 0.6637, 0.5553], ["N", 0.3368, 0.0031, 0.5546], ["N", 0.1674, 0.1629, 0.5538], ["N", 0.3318, 0.4975, 0.5565], ["N", 0.4983, 0.8273, 0.5548], ["N", 0.5011, 0.3357, 0.5556], ["N", 0.6686, 0.6643, 0.5543], ["N", 0.836, 0.9985, 0.5542], ["N", 0.6649, 0.1631, 0.5546], ["N", 0.832, 0.5004, 0.5555], ["N", 0.9993, 0.8302, 0.5546], ["N", 0.9951, 0.3277, 0.5539], ["Ga", 0.1661, 0.6655, 0.5155], ["Ga", 0.3345, 0.0013, 0.5151], ["Ga", 0.1668, 0.1659, 0.5148], ["Ga", 0.3337, 0.5001, 0.5159], ["Ga", 0.4996, 0.8323, 0.5153], ["Ga", 0.5006, 0.3341, 0.5158], ["Ga", 0.6673, 0.666, 0.5152], ["Ga", 0.8341, 0.0006, 0.515], ["Ga", 0.6667, 0.1665, 0.5154], ["Ga", 0.8332, 0.5005, 0.5159], ["Ga", 0.999, 0.8324, 0.5151], ["Ga", 0.9988, 0.3324, 0.515], ["N", 0.0, 0.5, 0.5023], ["N", 0.1667, 0.8333, 0.5023], ["N", 0.0, 0.0, 0.5023], ["N", 0.1667, 0.3333, 0.5023], ["N", 0.3333, 0.6667, 0.5023], ["N", 0.3333, 0.1667, 0.5023], ["N", 0.5, 0.5, 0.5023], ["N", 0.6667, 0.8333, 0.5023], ["N", 0.5, 0.0, 0.5023], ["N", 0.6667, 0.3333, 0.5023], ["N", 0.8333, 0.6667, 0.5023], ["N", 0.8333, 0.1667, 0.5023], ["Ga", 0.0, 0.5, 0.4627], ["Ga", 0.1667, 0.8333, 0.4627], ["Ga", 0.0, 0.0, 0.4627], ["Ga", 0.1667, 0.3333, 0.4627], ["Ga", 0.3333, 0.6667, 0.4627], ["Ga", 0.3333, 0.1667, 0.4627], ["Ga", 0.5, 0.5, 0.4627], ["Ga", 0.6667, 0.8333, 0.4627], ["Ga", 0.5, 0.0, 0.4627], ["Ga", 0.6667, 0.3333, 0.4627], ["Ga", 0.8333, 0.6667, 0.4627], ["Ga", 0.8333, 0.1667, 0.4627], ["N", 0.1667, 0.6667, 0.4497], ["N", 0.3333, 1.0, 0.4497], ["N", 0.1667, 0.1667, 0.4497], ["N", 0.3333, 0.5, 0.4497], ["N", 0.5, 0.8333, 0.4497], ["N", 0.5, 0.3333, 0.4497], ["N", 0.6667, 0.6667, 0.4497], ["N", 0.8333, 1.0, 0.4497], ["N", 0.6667, 0.1667, 0.4497], ["N", 0.8333, 0.5, 0.4497], ["N", 0.0, 0.8333, 0.4497], ["N", 1.0, 0.3333, 0.4497], ["Ga", 0.1667, 0.6667, 0.4101], ["Ga", 0.3333, 1.0, 0.4101], ["Ga", 0.1667, 0.1667, 0.4101], ["Ga", 0.3333, 0.5, 0.4101], ["Ga", 0.5, 0.8333, 0.4101], ["Ga", 0.5, 0.3333, 0.4101], ["Ga", 0.6667, 0.6667, 0.4101], ["Ga", 0.8333, 1.0, 0.4101], ["Ga", 0.6667, 0.1667, 0.4101], ["Ga", 0.8333, 0.5, 0.4101], ["Ga", 0.0, 0.8333, 0.4101], ["Ga", 1.0, 0.3333, 0.4101], ["N", 0.0, 0.5, 0.3972], ["N", 0.1667, 0.8333, 0.3972], ["N", 0.0, 0.0, 0.3972], ["N", 0.1667, 0.3333, 0.3972], ["N", 0.3333, 0.6667, 0.3972], ["N", 0.3333, 0.1667, 0.3972], ["N", 0.5, 0.5, 0.3972], ["N", 0.6667, 0.8333, 0.3972], ["N", 0.5, 0.0, 0.3972], ["N", 0.6667, 0.3333, 0.3972], ["N", 0.8333, 0.6667, 0.3972], ["N", 0.8333, 0.1667, 0.3972], ["Ga", 0.0, 0.5, 0.3575], ["Ga", 0.1667, 0.8333, 0.3575], ["Ga", 0.0, 0.0, 0.3575], ["Ga", 0.1667, 0.3333, 0.3575], ["Ga", 0.3333, 0.6667, 0.3575], ["Ga", 0.3333, 0.1667, 0.3575], ["Ga", 0.5, 0.5, 0.3575], ["Ga", 0.6667, 0.8333, 0.3575], ["Ga", 0.5, 0.0, 0.3575], ["Ga", 0.6667, 0.3333, 0.3575], ["Ga", 0.8333, 0.6667, 0.3575], ["Ga", 0.8333, 0.1667, 0.3575], ["N", 0.1667, 0.6667, 0.3446], ["N", 0.3333, 1.0, 0.3446], ["N", 0.1667, 0.1667, 0.3446], ["N", 0.3333, 0.5, 0.3446], ["N", 0.5, 0.8333, 0.3446], ["N", 0.5, 0.3333, 0.3446], ["N", 0.6667, 0.6667, 0.3446], ["N", 0.8333, 1.0, 0.3446], ["N", 0.6667, 0.1667, 0.3446], ["N", 0.8333, 0.5, 0.3446], ["N", 0.0, 0.8333, 0.3446], ["N", 1.0, 0.3333, 0.3446], ["H", 0.3333, 1.0, 0.324], ["H", 0.1667, 0.1667, 0.324], ["H", 0.3333, 0.5, 0.324], ["H", 0.5, 0.8333, 0.324], ["H", 0.6667, 0.6667, 0.324], ["H", 0.6667, 0.1667, 0.324], ["H", 0.8333, 0.5, 0.324], ["H", 0.0, 0.8333, 0.324], ["H", 1.0, 0.3333, 0.324], ["Ga", 0.0023, 0.5016, 0.0035], ["Ga", 0.1702, 0.8389, 0.0004], ["Ga", 0.9975, 0.0012, 0.9999], ["Ga", 0.1675, 0.3384, 0.9988], ["Ga", 0.3365, 0.6691, 0.9997], ["Ga", 0.3342, 0.168, 0.0003], ["Ga", 0.4977, 0.4989, 0.9997], ["Ga", 0.6665, 0.8382, 0.9999], ["Ga", 0.4978, 0.0002, 0.9994], ["Ga", 0.6649, 0.3365, 0.0002], ["Ga", 0.8339, 0.6687, 0.0005], ["Ga", 0.8356, 0.1698, 0.9996], ["N", 0.1711, 0.6719, 0.0133], ["N", 0.3345, 0.0027, 0.0136], ["N", 0.1661, 0.1697, 0.0116], ["N", 0.3333, 0.5016, 0.0131], ["N", 0.5007, 0.8363, 0.0132], ["N", 0.4985, 0.3346, 0.0137], ["N", 0.6656, 0.669, 0.0117], ["N", 0.8326, 0.003, 0.0134], ["N", 0.6669, 0.1685, 0.0116], ["N", 0.8326, 0.5007, 0.0137], ["N", 0.0017, 0.8373, 0.013], ["N", 0.0008, 0.3333, 0.0137], ["Ga", 0.1685, 0.6683, 0.0527], ["Ga", 0.3337, 0.0003, 0.0526], ["Ga", 0.1666, 0.1674, 0.0518], ["Ga", 0.3331, 0.5001, 0.0523], ["Ga", 0.5, 0.8338, 0.0524], ["Ga", 0.4996, 0.3335, 0.0527], ["Ga", 0.6662, 0.667, 0.052], ["Ga", 0.8331, 0.0004, 0.0525], ["Ga", 0.6666, 0.1667, 0.0518], ["Ga", 0.8325, 0.4998, 0.0529], ["Ga", 0.0005, 0.8342, 0.0524], ["Ga", 0.0003, 0.3324, 0.0528], ["N", 0.0, 0.5, 0.0655], ["N", 0.1667, 0.8333, 0.0655], ["N", 0.0, 0.0, 0.0655], ["N", 0.1667, 0.3333, 0.0655], ["N", 0.3333, 0.6667, 0.0655], ["N", 0.3333, 0.1667, 0.0655], ["N", 0.5, 0.5, 0.0655], ["N", 0.6667, 0.8333, 0.0655], ["N", 0.5, 0.0, 0.0655], ["N", 0.6667, 0.3333, 0.0655], ["N", 0.8333, 0.6667, 0.0655], ["N", 0.8333, 0.1667, 0.0655], ["Ga", 0.0, 0.5, 0.1051], ["Ga", 0.1667, 0.8333, 0.1051], ["Ga", 0.0, 0.0, 0.1051], ["Ga", 0.1667, 0.3333, 0.1051], ["Ga", 0.3333, 0.6667, 0.1051], ["Ga", 0.3333, 0.1667, 0.1051], ["Ga", 0.5, 0.5, 0.1051], ["Ga", 0.6667, 0.8333, 0.1051], ["Ga", 0.5, 0.0, 0.1051], ["Ga", 0.6667, 0.3333, 0.1051], ["Ga", 0.8333, 0.6667, 0.1051], ["Ga", 0.8333, 0.1667, 0.1051], ["N", 0.1667, 0.6667, 0.1181], ["N", 0.3333, 1.0, 0.1181], ["N", 0.1667, 0.1667, 0.1181], ["N", 0.3333, 0.5, 0.1181], ["N", 0.5, 0.8333, 0.1181], ["N", 0.5, 0.3333, 0.1181], ["N", 0.6667, 0.6667, 0.1181], ["N", 0.8333, 1.0, 0.1181], ["N", 0.6667, 0.1667, 0.1181], ["N", 0.8333, 0.5, 0.1181], ["N", 0.0, 0.8333, 0.1181], ["N", 1.0, 0.3333, 0.1181], ["Ga", 0.1667, 0.6667, 0.1577], ["Ga", 0.3333, 1.0, 0.1577], ["Ga", 0.1667, 0.1667, 0.1577], ["Ga", 0.3333, 0.5, 0.1577], ["Ga", 0.5, 0.8333, 0.1577], ["Ga", 0.5, 0.3333, 0.1577], ["Ga", 0.6667, 0.6667, 0.1577], ["Ga", 0.8333, 1.0, 0.1577], ["Ga", 0.6667, 0.1667, 0.1577], ["Ga", 0.8333, 0.5, 0.1577], ["Ga", 0.0, 0.8333, 0.1577], ["Ga", 1.0, 0.3333, 0.1577], ["N", 0.0, 0.5, 0.1706], ["N", 0.1667, 0.8333, 0.1706], ["N", 0.0, 0.0, 0.1706], ["N", 0.1667, 0.3333, 0.1706], ["N", 0.3333, 0.6667, 0.1706], ["N", 0.3333, 0.1667, 0.1706], ["N", 0.5, 0.5, 0.1706], ["N", 0.6667, 0.8333, 0.1706], ["N", 0.5, 0.0, 0.1706], ["N", 0.6667, 0.3333, 0.1706], ["N", 0.8333, 0.6667, 0.1706], ["N", 0.8333, 0.1667, 0.1706], ["Ga", 0.0, 0.5, 0.2102], ["Ga", 0.1667, 0.8333, 0.2102], ["Ga", 0.0, 0.0, 0.2102], ["Ga", 0.1667, 0.3333, 0.2102], ["Ga", 0.3333, 0.6667, 0.2102], ["Ga", 0.3333, 0.1667, 0.2102], ["Ga", 0.5, 0.5, 0.2102], ["Ga", 0.6667, 0.8333, 0.2102], ["Ga", 0.5, 0.0, 0.2102], ["Ga", 0.6667, 0.3333, 0.2102], ["Ga", 0.8333, 0.6667, 0.2102], ["Ga", 0.8333, 0.1667, 0.2102], ["N", 0.1667, 0.6667, 0.2232], ["N", 0.3333, 1.0, 0.2232], ["N", 0.1667, 0.1667, 0.2232], ["N", 0.3333, 0.5, 0.2232], ["N", 0.5, 0.8333, 0.2232], ["N", 0.5, 0.3333, 0.2232], ["N", 0.6667, 0.6667, 0.2232], ["N", 0.8333, 1.0, 0.2232], ["N", 0.6667, 0.1667, 0.2232], ["N", 0.8333, 0.5, 0.2232], ["N", 0.0, 0.8333, 0.2232], ["N", 1.0, 0.3333, 0.2232], ["H", 0.3333, 1.0, 0.2438], ["H", 0.1667, 0.1667, 0.2438], ["H", 0.3333, 0.5, 0.2438], ["H", 0.5, 0.8333, 0.2438], ["H", 0.6667, 0.6667, 0.2438], ["H", 0.6667, 0.1667, 0.2438], ["H", 0.8333, 0.5, 0.2438], ["H", 0.0, 0.8333, 0.2438], ["H", 1.0, 0.3333, 0.2438], ["O", 0.9072, 0.4742, 0.9205], ["Nb", 0.5265, 0.3568, 0.9367], ["O", 0.3372, 0.9856, 0.6888], ["O", 0.6015, 0.017, 0.7072], ["Nb", 0.8346, 0.0107, 0.9401], ["O", 0.7667, 0.0608, 0.7986], ["O", 0.4626, 0.6739, 0.918], ["Nb", 0.7438, 0.9088, 0.8166], ["O", 0.539, 0.5481, 0.6057], ["O", 0.9159, 0.0022, 0.6908], ["O", 0.2174, 0.1656, 0.7069], ["O", 0.689, 0.8369, 0.6029], ["Hf", 0.1362, 0.0851, 0.837], ["O", 0.2936, 0.0045, 0.7465], ["O", 0.018, 0.5095, 0.9664], ["O", 0.8393, 0.429, 0.8148], ["O", 0.9002, 0.1958, 0.7495], ["Nb", 0.2195, 0.9971, 0.7131], ["O", 0.7207, 0.4106, 0.866], ["O", 0.5714, 0.2511, 0.6847], ["O", 0.3621, 0.8759, 0.9183], ["O", 0.67, 0.8759, 0.9627], ["Nb", 0.281, 0.3877, 0.7986], ["Nb", 0.4937, 0.8413, 0.9358], ["O", 0.8292, 0.3604, 0.709], ["O", 0.7965, 0.8643, 0.778], ["O", 0.9706, 0.4476, 0.6037], ["Nb", 0.0769, 0.1714, 0.686], ["O", 0.6682, 0.3145, 0.605], ["O", 0.4814, 0.9539, 0.6041], ["O", 0.7092, 0.7456, 0.7294], ["Nb", 0.8305, 0.5515, 0.8912], ["O", 0.6195, 0.7778, 0.6497], ["O", 0.4719, 0.4702, 0.9627], ["O", 0.1395, 0.7552, 0.6484], ["Nb", 0.6722, 0.6653, 0.6308], ["O", 0.8558, 0.7179, 0.8743], ["O", 0.671, 0.4932, 0.9148], ["O", 0.9646, 0.0131, 0.8148], ["O", 0.1214, 0.0196, 0.6518], ["Hf", 0.9409, 0.0733, 0.7742], ["O", 0.6382, 0.5126, 0.6552], ["O", 0.3399, 0.1505, 0.9633], ["O", 0.0457, 0.3012, 0.7024], ["O", 0.2255, 0.0182, 0.806], ["O", 0.4534, 0.7073, 0.7554], ["Nb", 0.9575, 0.3612, 0.7305], ["Hf", 0.0049, 0.6638, 0.9465], ["O", 0.0527, 0.9822, 0.7592], ["Nb", 0.8626, 0.5486, 0.7853], ["O", 0.7485, 0.1945, 0.8723], ["Nb", 0.0171, 0.895, 0.8901], ["Nb", 0.2705, 0.6392, 0.764], ["O", 0.1202, 0.2741, 0.6017], ["O", 0.0057, 0.7296, 0.9093], ["O", 0.4703, 0.1794, 0.9194], ["O", 0.1739, 0.4745, 0.9167], ["Nb", 0.3321, 0.5013, 0.9358], ["O", 0.2756, 0.29, 0.8302], ["Nb", 0.1665, 0.1637, 0.6223], ["Hf", 0.0207, 0.8342, 0.6326], ["O", 0.9218, 0.476, 0.7589], ["Nb", 0.2956, 0.807, 0.6265], ["O", 0.5886, 0.7431, 0.8072], ["Hf", 0.8141, 0.3073, 0.6239], ["Hf", 0.8442, 0.7888, 0.7], ["O", 0.3692, 0.6724, 0.9629], ["Nb", 0.3284, 0.0152, 0.9368], ["O", 0.8559, 0.6682, 0.9641], ["O", 0.2306, 0.5317, 0.7964], ["O", 0.9249, 0.1851, 0.9128], ["O", 0.979, 0.521, 0.8686], ["O", 0.4482, 0.8916, 0.6525], ["O", 0.8432, 0.6969, 0.6072], ["O", 0.2327, 0.7798, 0.7706], ["O", 0.1297, 0.9307, 0.8593], ["O", 0.0237, 0.9907, 0.6047], ["O", 0.8565, 0.7691, 0.6576], ["Nb", 0.7214, 0.4371, 0.6791], ["O", 0.9688, 0.2686, 0.8498], ["O", 0.4674, 0.9755, 0.9625], ["O", 0.6947, 0.1205, 0.6525], ["O", 0.6588, 0.9671, 0.9181], ["O", 0.8481, 0.4341, 0.6562], ["O", 0.1369, 0.2448, 0.78], ["O", 0.8604, 0.1838, 0.9617], ["O", 0.7944, 0.5862, 0.7026], ["Nb", 0.5412, 0.0632, 0.6798], ["O", 0.1711, 0.8387, 0.9623], ["O", 0.3255, 0.1889, 0.6054], ["O", 0.3738, 0.3767, 0.9185], ["O", 0.1865, 0.8613, 0.6031], ["O", 0.7109, 0.5599, 0.7751], ["O", 0.6386, 0.3464, 0.9636], ["O", 0.1738, 0.9881, 0.9153], ["O", 0.7535, 0.9531, 0.8547], ["O", 0.1551, 0.5196, 0.7371], ["O", 0.8838, 0.9315, 0.9105], ["Hf", 0.6338, 0.9494, 0.6273], ["O", 0.4388, 0.4708, 0.779], ["Nb", 0.8684, 0.1199, 0.8752], ["Nb", 0.1543, 0.9106, 0.7767], ["Nb", 0.8579, 0.3673, 0.8505], ["O", 0.1516, 0.2663, 0.6536], ["O", 0.3015, 0.6696, 0.6069], ["O", 0.9595, 0.9987, 0.9633], ["O", 0.166, 0.3696, 0.9618], ["Hf", 0.9974, 0.3644, 0.9376], ["O", 0.031, 0.0819, 0.8706], ["Hf", 0.6243, 0.6861, 0.7663], ["O", 0.0419, 0.8433, 0.7106], ["O", 0.9957, 0.7366, 0.7907], ["O", 0.7912, 0.1267, 0.605]]}, "definitions": "The barrier for holes is the channel's valence edge less the insulator's, and that for electrons is the insulator's conduction edge less the channel's. By our own rule, the glass's valence edge passes over one filled level for every 20 anions, which in oxides usually puts it 0.2 to 0.7 eV under the highest, and with nitrogen can put it further. Its conduction edge passes over up to as many empty levels that are spread over fewer than ten atoms.", "run_times": ["r²SCAN and HSE06 on the channel's crystal (4 atoms): 11 s on 16 vCPUs (Intel Xeon).", "melt, quench and vibrations of the glass with PET-MAD, 6 runs (97 atoms): 1,146 to 1,656 s each on 4 vCPUs (Intel Xeon).", "r²SCAN relaxation of the glass in the DFT code, 6 runs (97 atoms): 334 to 784 s each on 16 vCPUs (AMD EPYC).", "levels of the glass in the DFT code, once with HSE06 and twice with dielectric-dependent PBE0, 6 runs (97 atoms): 303 to 665 s each on 16 vCPUs (AMD EPYC, Intel Xeon).", "melt and quench of the insulator on the channel with PET-MAD, 10 runs (281 atoms): 1,244 to 2,333 s each on 16 vCPUs (AMD EPYC).", "r²SCAN relaxation of the stack in the DFT code, 10 runs (371 atoms): 464 to 2,233 s each on 16 vCPUs (AMD EPYC, Intel Xeon)."]}